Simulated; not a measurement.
{"formula": "Cd0.625Ag0.375S", "space_group": "P6_3mc", "property": "random alloy", "of": {"alloy": "Cd1-xAgxS", "x": 0.375}, "method": {"name": "r²SCAN+rVV10 on a special quasirandom cell of 64 atoms, at 0 K and without the entropy of mixing", "program": "The DFT code, and icet 4.0 for the arrangement", "known_error": "We have no test on such alloys, and in our tests on eight alloys of two metals, the mixing energy missed the measured or fitted one by 17 meV per atom on average, and by 48 in Cu–Au."}, "notes": ["The distances are means over each shared site's 4 nearest atoms.", "The formation energy is relative to hcp Cd, fcc Ag and orthorhombic S₈."], "caution": "Some of these results are doubtful; see the notes after them.", "structure": {"cell": {"a": 4.053, "c": 6.746}, "sites": [[{"Cd": 0.625, "Ag": 0.375}, "2b", "1/3", "2/3", 0], ["S", "2b", "1/3", "2/3", 0.3699]], "relaxed_in": "r²SCAN+rVV10", "starting_structure": "one between the relaxed CdS and AgS, both begun in the structure of CdS, which is a measured one from the Crystallography Open Database"}, "values": {"mixing_energy_meV_per_atom": 41.1, "interaction_parameter_eV_per_shared_site": 0.351, "formation_energy_eV_per_atom": -0.392, "net_spin_moment_μB_per_atom": 0.0, "density_g_per_cm3": 4.94, "volume_Å3_per_atom": 23.99, "volume_above_vegards_law_percent": 0.4, "mean_nearest_neighbour_distances_Å": {"Cd–S": 2.52, "Ag–S": 2.46}}, "ground_state": {"method": "r²SCAN+rVV10", "program": "dft", "energy_above_hull_meV_per_atom": 137}, "notes_on_the_results": {"notes": ["The cell has no gap in r²SCAN+rVV10, so HSE06 wasn't run.", "Among measured and predicted phases the hull is of CdS (P6_3mc), AgS2 (Pa-3) and Ag2S (P2_1/c), and lies 96 meV per atom below the end members in this structure, from which the mixing energy is taken.", "The mixing energy takes the end members on the cell's own k-points, and would be 40.9 meV per atom with them on their usual meshes. In our tests on small cells of metals, the k-points left errors of up to 4 meV per atom in the mixing energy.", "Neither end member was found to have moments, and the cell was started with parallel spins on Ag. Another cell, which was started without spin, gave a mixing energy of 41.1 meV per atom, at x = 0.375. No other start was tried, so a lower state may exist.", "The cell ended with next to no moment.", "The structure is the supercell's average, in CdS's symmetry, and the atoms lie up to 0.18 Å from its sites. A learned potential took the relaxation's first steps, and DFT finished it."]}, "run_times": {"this_property": ["r²SCAN+rVV10 single point, 2 runs (4 atoms): 6 s (144 k-points, spin-polarised) and 7 s (486 k-points) on 4 vCPUs (AMD EPYC).", "r²SCAN+rVV10 relaxation (4 atoms, 144 k-points, 5 steps): 4 s on 4 vCPUs (AMD EPYC 9R45).", "r²SCAN+rVV10 single point with band energies, 2 runs (4 atoms, 144 k-points): 6 s (bands at 3 k-points) and 7 s (bands at 64 k-points) on 4 vCPUs (AMD EPYC).", "The learned potential PET-MAD, first guess at the structure, which DFT may not use (4 atoms): 11 s on 4 vCPUs (AMD EPYC).", "r²SCAN+rVV10 single point, 11 runs: from 5 s (4 atoms, 405 k-points, light settings) to 17 s (4 atoms, 1,024 k-points) on 4 vCPUs (AMD EPYC), summing to 1.8 min.", "r²SCAN+rVV10 single point, 4 runs: from 7 s (8 atoms, 250 k-points, spin-polarised, light settings) to 2.4 min (64 atoms, 4×4×4 k-mesh) on 16 vCPUs (AMD EPYC), summing to 4.7 min.", "r²SCAN+rVV10 relaxation (4 atoms, 600 k-points, 5 steps): 11 s on 4 vCPUs (AMD EPYC).", "r²SCAN+rVV10 relaxation, 4 runs: from 14 s (4 atoms, 2,890 k-points, 5 steps) to 6.4 min (64 atoms, 3×3×3 k-mesh, spin-polarised, 4 steps) on 16 vCPUs (AMD EPYC), summing to 15 min.", "r²SCAN+rVV10 single point with band energies (4 atoms, 600 k-points, bands at 218 k-points): 13 s on 4 vCPUs (AMD EPYC).", "The learned potential PET-OMat, relaxations of the shaken end members, with the choice of their supercell (64 atoms): 36 s on 4 vCPUs (AMD EPYC).", "icet and the learned potential PET-OMat, search for a special quasirandom structure, and its relaxation to start DFT from (64 atoms): 43 s on 4 vCPUs (AMD EPYC).", "Together these used 5.5 vCPU-hours.", "Its runs, timed or not, include those on its pure end members."]}}